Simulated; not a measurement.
{"formula": "SrIrF5", "space_group": "C2/c", "property": "effective masses", "method": {"name": "r²SCAN without spin–orbit coupling or phonons, as the bare bands' conductivity masses, averaged over each edge's carriers at 300 K", "program": "The DFT code and BoltzTraP2 26.3.1"}, "notes": ["A carrier's mass is the harmonic mean over directions.", "The distance to the next band is the least at one k-point, among the states within 0.1 eV of the edge.", "Spin–orbit coupling on its heavy atoms can change the masses markedly.", "Values are capped at 50 mₑ. A heavier mass is only rough, and the interpolation's noise can make it far too light.", "Coordinates of k are in the reciprocal axes of the conventional cell.", "The remaining notes are on the crystal's structure and ground state.", "In our tests on compounds of Rh, Ir, Pd, Pt or Au with oxygen or a halogen, the gap in r²SCAN was typically 30 to 50% narrower than HSE06's, which may itself be too wide.", "With spin–orbit coupling a gap in r²SCAN is usually too narrow, so it needn't be nearer the real one than the gap without."], "caution": "Some of these results are doubtful; see the notes after them.", "structure": {"cell": {"a": 9.494, "b": 6.921, "c": 7.804, "beta": 114.22}, "sites": [["Sr", "4e", 0, 0.4585, 0.25], ["Ir", "4a", 0, 0, 0], ["F", "4e", 0, 0.0863, 0.25], ["F", "8f", 0.0105, 0.2886, 0.9721], ["F", "8f", 0.229, 0.0237, 0.6176]], "relaxed_in": "r²SCAN", "starting_structure": "a calculated one from the Alexandria database"}, "values": {"electron_mass_mₑ": 1.5, "electron_masses_by_direction_mₑ": {"along c": 0.51, "along b": 30, "normal to the bc plane": "over 50"}, "electron_density_of_states_mass_mₑ": 6.4, "effective_density_of_conduction_states_at_300_K_per_cm3": 4.1e+20, "conduction_bottom_at": "zone-boundary point k = (1, 0, 0)", "distance_to_the_next_conduction_band_eV": 1.36, "hole_mass_mₑ": 4.8, "hole_masses_by_direction_mₑ": {"along c": 1.7, "normal to the bc plane": 48, "along b": "over 50"}, "hole_density_of_states_mass_mₑ": 9.6, "effective_density_of_valence_states_at_300_K_per_cm3": 7.5e+20, "valence_top_at": "zone-boundary point k = (1, 0, 0)", "distance_to_the_next_valence_band_eV": 0.05}, "ground_state": {"method": "r²SCAN", "program": "dft", "energy_above_hull_meV_per_atom": 94, "magnetic_order": "none"}, "notes_on_the_results": {"notes": ["Electrons, whose edge lies at the zone-boundary point k = (1, 0, 0): 0.51 mₑ along c, 29.5 along b and 83 normal to the bc plane, with a harmonic mean of 1.50. Their density-of-states mass, with all bands and valleys, is 6.44 mₑ. At the edge's own wavevector, the next band lies 1.49 eV higher. Among the states within 0.1 eV of the edge, that vertical distance falls to about 1.36 eV.", "Holes, whose edge lies at the zone-boundary point k = (1, 0, 0): 1.69 mₑ along c, 47.9 normal to the bc plane and 77 along b, with a harmonic mean of 4.80. Their density-of-states mass, with all bands and valleys, is 9.60 mₑ. At the edge's own wavevector, the next band lies 0.15 eV lower. Among the states within 0.1 eV of the edge, that vertical distance falls to about 0.05 eV.", "The gap of these bands, 1.33 eV, is well under HSE06's with spin–orbit coupling, 2.81, so their edges may be other states than the real ones, or have other shapes."], "on_the_method": {"known_error": "We have no test on bands as narrow as its holes', whose masses depend strongly on the functional, and whose real carriers often hop as small polarons."}}, "run_times": {"this_property": ["r²SCAN single point with band energies, 5 runs (14 atoms, 45 k-points): from 8 s (bands at 72 k-points) to 26 s (bands at 320 k-points) on 16 vCPUs (AMD EPYC), summing to 97 s.", "BoltzTraP2, band interpolation and Boltzmann transport (14 atoms, 5 bands, 590 irreducible k-points): 5 s on 4 vCPUs (AMD EPYC).", "Together these used 26 vCPU-minutes."]}}